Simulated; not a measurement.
{"step": "HCHO* → HCO* + H*", "covered_by": "PhEt*, 3 in the cell, or 1.7 a nm²", "abbreviations": {"PhEt": "ethylbenzene, C8H10"}, "face": "Mo(110)", "about": "Part of a network of reactions for the thermal atomic layer deposition of Mo on itself. The slab was cut from the crystal at rev-vdW-DF2's lattice (a = 3.149 Å), and is 6.7 Å thick, with its lowest 50% of atoms held. In rev-vdW-DF2's tests of this slab with Cl, CO and an adatom, a finer k-mesh than the energies' moved an energy of adsorption by up to 0.03 eV (1.5%), a wider cell (where the site was the same) by 0.02 eV (0.8%), and more held layers by 0.02 eV (0.9%), where the percentages are of those energies' mean size. ", "method": "Plane-wave PAW DFT in our DFT code. rev-vdW-DF2 made the structures and vibrations, from starts that learned potentials proposed, and r²SCAN+rVV10, optB88-vdW and RPBE are single points on those structures. optB88-vdW is close kin to rev-vdW-DF2, so their agreement shows little. RPBE has no dispersion, so it binds large fragments too weakly, to the slab and to each other. A star marks what is adsorbed. Energies are electronic, with no zero-point energy unless they say so. PET-MAD ran with D3 dispersion. The slab is Mo100, with its lowest 50 atoms held, in a cell of 1.75 nm² by 25 Å, with a dipole correction. Its k-mesh is 2×2 shifted for structures and 3×3 for energies, which are extrapolated from a Gaussian smearing of 0.2 eV. Each energy had a search for lower electronic states. rev-vdW-DF2's also tested for a magnet, and the other methods have spin only where it found one. In a bond or a structure the slab's atoms are marked (s) and the layer's (l), and z is from the slab's highest atom under the layer alone. Atoms count as bonded within 1.22 times the sum of their covalent radii plus 0.1 Å, and hollows of different stacking aren't told apart. Wavenumbers are with the slab held still, so by the reduced mass the stretch of a bond to one of its atoms is too low, by up to about half where that atom is much the lighter. The layer is held still too, so the stretch of a heavy atom's bond to one of its light atoms can be several times too low. The layer's copies are spectators, and whatever the equation names is added to them. Every structure has that same count, which stay whole on the slab but are arranged anew, and its energy is taken against the layer alone, as its own search arranged it, which needn't be the lowest way. What is added can squeeze the spectators into the rest of a small cell, which can cost more than on a wide face at this coverage. Only a metal atom that is added, bare or in a complex, may bond to spectators, and not if one of its ligands is their like. Any other bond to one counts as another species, and so as another step. Whether such a layer would form, or last at a process's temperature, isn't tested here. Each reactant and product is at its lowest found, in a cell of its own with the whole layer.", "the_layer_alone_in_rev-vdW-DF2": {"copies_by_their_bonds": {"C to 1 Mo (×3); C to 2 Mo (×2); C to 3 Mo": 3}}, "search": "The learned potential PET-MAD began 18 scans and 40 guesses with the bonds half made, tried tops in 64 further arrangements of the spectators, and refined the lowest. DFT tried 3 of its lowest paths, and a lower one may exist. Moves between sites, of the spectators too, are taken to be faster than the step.", "known_errors": ["Against 15 barriers of small molecules on Ru, Rh, Ir and NiAl, derived from measurements (three are those of functionals that match molecular beams, one of them RPBE), the mean absolute error was 0.41 eV (46% of the mean size) in rev-vdW-DF2, 0.50 (55%) in r²SCAN+rVV10, 0.35 (39%) in optB88-vdW and 0.16 (18%) in RPBE. On average rev-vdW-DF2 put the 7 from the gas 0.56 eV (77%) too low, the 5 splittings on the surface 0.29 eV (31%) too low and the 3 recombinations 0.28 eV (22%) too high. In rev-vdW-DF2, 29 differences between them of over 0.2 eV (0.87 on average) were 58% off, and 86% had the right sign. So rev-vdW-DF2 missed our pass mark (0.2 eV and 25%, with differences under 50% off and 85% right in sign). RPBE met it. Trends between faces are barely tested. No measured case had a halogen, a precursor or a large ligand, or was on Mo or a silicide.", "That check is of clean faces. Among spectators only two values were checked, water's binding among O on Ru and CO's barrier to burning among O on Rh (with 0.44 of a layer, against the measured 0.5), and the mean absolute error was 0.18 eV (20% of the mean size) in rev-vdW-DF2, 0.33 (37%) in r²SCAN+rVV10, 0.18 (21%) in optB88-vdW and 0.27 (30%) in RPBE. These are too few for a pass.", "A lower arrangement may exist. A fragment that is no step's reactant has seldom had such a start.", "Of 161 random states and tops on covered faces, a search twice as long from another seed found one lower by over 0.1 eV for 29 (18%), by 1.12 eV at most, and only a higher one for 25. It found one for 1 of the 2 that had none.", "In 14 random cases with no spin in the narrower cells, VASP's r²SCAN+rVV10 gave the saddles' heights over their two ends within 0.008 eV of this program's on average (1.0% of their mean size), and 0.04 eV at worst."], "outcome": "The top is a saddle that was converged on DFT's forces, with a negative curvature along its mode. DFT relaxations from its two sides gave the structures before and after it. Those could stop at 0.05 eV/Å, so either may be a shelf and no true minimum.", "top_above_the_reactants_eV": {"covered": {"rev-vdW-DF2": 0.39, "r²SCAN+rVV10": 0.41, "optB88-vdW": 0.41, "RPBE": 0.48, "range": "0.09 eV, 21% of their mean size (0.02 eV without RPBE)"}, "clean": {"rev-vdW-DF2": 0.41, "r²SCAN+rVV10": 0.43, "optB88-vdW": 0.43, "RPBE": 0.42}}, "top_above_the_free_molecule_eV": {"covered": {"rev-vdW-DF2": -1.98, "r²SCAN+rVV10": -2.24, "optB88-vdW": -1.91, "RPBE": -0.94, "range": "1.30 eV, 74% of their mean size (0.33 eV without RPBE)", "signs": "agree"}, "clean": {"rev-vdW-DF2": -1.98, "r²SCAN+rVV10": -2.25, "optB88-vdW": -1.9, "RPBE": -1.15}}, "top_above_the_products_eV": {"covered": {"rev-vdW-DF2": 0.88, "r²SCAN+rVV10": 0.96, "optB88-vdW": 0.89, "RPBE": 0.94, "range": "0.08 eV, 9% of their mean size (0.08 eV without RPBE)"}, "clean": {"rev-vdW-DF2": 0.87, "r²SCAN+rVV10": 0.93, "optB88-vdW": 0.88, "RPBE": 0.84}}, "reaction_energy_eV": {"covered": {"rev-vdW-DF2": -0.5, "r²SCAN+rVV10": -0.55, "optB88-vdW": -0.48, "RPBE": -0.46, "range": "0.09 eV, 18% of their mean size (0.07 eV without RPBE)", "signs": "agree"}, "clean": {"rev-vdW-DF2": -0.46, "r²SCAN+rVV10": -0.49, "optB88-vdW": -0.44, "RPBE": -0.42}}, "rise_of_the_top_from_the_clean_face_eV": {"rev-vdW-DF2": 0.0, "r²SCAN+rVV10": 0.0, "optB88-vdW": -0.01, "RPBE": 0.2, "range": "0.21 eV, of values near zero (0.01 eV without RPBE)", "signs": "too near zero to tell"}, "rates": {"about": "By transition-state theory, at kT/h over the highest in free energy of the top and the two sides, with no tunnelling, diffusion or count of equivalent paths. Where two fragments meet, a constant is per site, and is to be multiplied by both coverages. The adsorbate's atoms vibrate harmonically on a rigid slab, with imaginary modes and those under 50 cm⁻¹ raised to that, which understates the entropy of what is loosely bound. They leave out the layer's own vibrations and the entropy of its arrangements.", "°C": [200, 300, 400], "forward": {"rev-vdW-DF2_zero_point_change_to_the_top_eV": -0.12, "rev-vdW-DF2_prefactor_over_the_top_at_300_°C_per_s": "9.2e+12", "log10_rate_constant_per_s": {"rev-vdW-DF2": [10.1, 10.7, 11.1], "r²SCAN+rVV10": [9.8, 10.4, 10.8], "optB88-vdW": [9.8, 10.4, 10.8], "RPBE": [9.1, 9.9, 10.4], "range": [1.0, 0.8, 0.7], "range_without_RPBE": [0.3, 0.3, 0.3]}}, "backward": {"rev-vdW-DF2_zero_point_change_to_the_top_eV": 0.0, "rev-vdW-DF2_prefactor_over_the_top_at_300_°C_per_s": "1.1e+13", "log10_rate_constant_per_s": {"rev-vdW-DF2": [3.6, 5.3, 6.5], "r²SCAN+rVV10": [2.8, 4.6, 5.9], "optB88-vdW": [3.5, 5.2, 6.4], "RPBE": [3.1, 4.8, 6.1], "range": [0.8, 0.7, 0.6], "range_without_RPBE": [0.8, 0.7, 0.6]}}, "from_the_gas": {"about": "Of an ideal gas that is trapped at every collision, and then either leaves or takes this step, on 15 sites a nm². It assumes a free way to where the path begins, which may be a ready hole in the layer, so the real chance may be orders of magnitude lower.", "collisions_per_site_and_s_at_10_Pa": [15000.0, 13000.0, 12000.0], "log10_chance_per_collision_if_the_way_in_is_free": {"rev-vdW-DF2": [0.0, 0.0, 0.0], "r²SCAN+rVV10": [0.0, 0.0, 0.0], "optB88-vdW": [0.0, 0.0, 0.0], "RPBE": [0.0, 0.0, 0.0], "range": [0.0, 0.0, 0.0], "range_without_RPBE": [0.0, 0.0, 0.0]}}}, "in_rev-vdW-DF2": {"apart": {"HCHO*": "C to 3 Mo; H to 1 Mo; O to 2 Mo", "HCO*": "C to 3 Mo; O to 2 Mo", "H*": "H to 3 Mo"}, "along_the_path": {"before": {"eV_against_the_top_on_the_structures_mesh": -0.36, "parting_C1–H3_Å": 1.16, "bonded": "C to 3 Mo; H to 1 Mo; O to 2 Mo"}, "top": {"eV_against_the_top_on_the_structures_mesh": 0.0, "parting_C1–H3_Å": 1.59, "bonded": "C to 3 Mo; H to 1 Mo; O to 2 Mo"}, "after": {"eV_against_the_top_on_the_structures_mesh": -0.68, "parting_C1–H3_Å": 2.59, "bonded": "C to 3 Mo; H to 2 Mo; O to 2 Mo"}}, "at_the_top": {"bonds_to_the_slab_Å": {"C1–Mo(s)": [2.16, 2.39, 2.58], "H3–Mo(s)": [1.8], "O4–Mo(s)": [2.14, 2.18]}, "own_bonds_Å": {"C1–H2": 1.1, "C1–O4": 1.4}, "bader_charge_e": -1.21, "bader_charges_e": {"C1": 0.01, "H2": 0.03, "H3": -0.17, "O4": -1.07}, "work_function_eV": {"the_layer_alone": 3.58, "with_it": 3.57}, "wavenumbers_cm-1": "965i 179 240 303 395 499 697 833 935 1181 1649 2906", "to_the_nearest_spectators_Å": ["H3–H(l) 2.14", "H2–H(l) 2.33", "O4–H(l) 2.94"], "structure_Å": "C1 0.00 0.00 1.48; H2 -0.43 0.32 2.45; H3 1.43 0.71 1.54; O4 0.45 -1.33 1.55; Mo(s) -1.79 0.97 -0.10; Mo(s) -0.90 -1.54 -0.10; Mo(s) 0.92 1.07 -0.15; Mo(s) 1.84 -1.62 -0.10; H(l) 1.43 2.35 2.91; H(l) -2.76 0.43 2.48; H(l) 2.40 -3.28 2.56"}}, "notes": ["Some of the clean face's values are from a cell of another width."], "doubts": ["The barrier to getting through the layer from the gas has no estimate here, and may be what limits this step."], "run_times": ["a search for a fragment's layers with the learned potential PET-MAD (226 atoms): 3,383 s on 16 vCPUs (AMD EPYC).", "anneals by molecular dynamics, and relaxations with a learned potential, and not DFT (154 atoms): 136 s on one shared H100.", "relaxations with a learned potential, and not DFT (154 atoms): 2 s on one shared H100.", "rev-vdW-DF2 relaxation of a slab in our DFT code, 5 runs (154 atoms): 256 to 690 s each on 16 vCPUs (AMD EPYC, Intel Xeon).", "a run of our DFT code that needed more memory, 2 runs (154 to 158 atoms): 186 to 603 s each on 16 vCPUs (AMD EPYC, Intel Xeon).", "rev-vdW-DF2 single point on a slab in our DFT code, with a search for lower electronic states, 2 runs (154 to 158 atoms): 259 to 387 s each on 32 vCPUs (AMD EPYC).", "a search for a fragment's poses with the learned potential PET-MAD (104 atoms): 108 s on 16 vCPUs (AMD EPYC).", "a search for a step's saddles with the learned potential PET-MAD, 2 runs (104 to 158 atoms): 642 to 2,561 s each on 16 vCPUs (AMD EPYC, Intel Xeon).", "a search for a fragment's poses among spectators with the learned potential PET-MAD (158 atoms): 1,014 s on 16 vCPUs (AMD EPYC).", "rev-vdW-DF2 search for a saddle and its ends in our DFT code, with the learned potential PET-MAD choosing the steps (158 atoms): 1,989 s on 16 vCPUs (AMD EPYC).", "rev-vdW-DF2 single point on a slab in our DFT code, with a search for lower electronic states, 2 runs (154 atoms): 61 to 548 s each on 16 vCPUs (AMD EPYC).", "r²SCAN+rVV10 single point on a slab in our DFT code, with a search for lower electronic states, 2 runs (154 to 158 atoms): 332 to 375 s each on 16 vCPUs (AMD EPYC).", "optB88-vdW single point on a slab in our DFT code, with a search for lower electronic states, 2 runs (154 to 158 atoms): 117 to 125 s each on 16 vCPUs (AMD EPYC).", "RPBE single point on a slab in our DFT code, with a search for lower electronic states, 2 runs (154 to 158 atoms): 88 to 112 s each on 16 vCPUs (AMD EPYC).", "rev-vdW-DF2 force constants of an adsorbate by finite differences in our DFT code (158 atoms): 1,069 s on 16 vCPUs (Intel Xeon)."]}